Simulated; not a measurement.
{"formula": "Bi2CuSbO6", "space_group": "P2_1/c", "property": "point defect", "of": {"defect": "Si on Sb's site"}, "method": {"name": "r²SCAN supercell at one k-point, searched from several starting structures in PBEsol, relaxed in VASP, given its energies by single points in our DFT code, corrected for its size, and set against HSE06's band edges", "program": "VASP 6.6.1 for the supercells' structures, with our DFT code for their energies, our DFT code for the band edges and the permittivity, and pydefect 0.10.1 for the correction", "known_error": "Twenty-four acceptors' levels were 0.26 eV from measured ones on average, and mostly too deep, and localised holes were up to 0.8 eV too deep; formation energies were 0.5 eV off for Schottky and Frenkel pairs, nearly all in halides, and a like calculation of neutral oxygen vacancies was 0.8 eV off. All those tests but the oxygen vacancies' had VASP's energies for the supercells, and not our DFT code's. The cells weren't relaxed again in our DFT code, which would usually change the energies only slightly. A capture's relaxation and emission peak are more sensitive to that."}, "notes": ["Charges from +1 to −1 were calculated, in a supercell of 80 atoms whose images lie 11.1 Å apart. There, at one mean-value k-point, away from Γ, VASP relaxed nine defect structures with PBEsol, and then, with r²SCAN, the best at each charge that the defect held. A relaxation stops, often at its first step in the second functional, once it is predicted to gain under 4 meV more in the first or 8 meV in the second, and that gain is counted. One that runs out of steps may have up to 50 meV left. The size correction (after Kumagai and Oba) uses a static permittivity of 26 to 196 by axis.", "Only the nearest neighbours are listed, so longer bonds may be left out. In such a compound of Bi, HSE06's gap may be too wide as well as too narrow, and the levels' depths err with it. The edges' error also passes into the formation energies of charged states, and of those with a shallow or localised carrier.", "The remaining notes are on the crystal's structure and ground state.", "r²SCAN binds monovalent Cu in oxides too weakly against divalent Cu and the metal, by about 0.1 eV for each Cu atom in our test against measurement. So it makes Cu₂O unstable against CuO and Cu, though the real one is stable.", "r²SCAN puts Cu's and Ag's filled d levels too high, so such a compound's gap is typically 0.8 to 1.5 eV too narrow, and can close.", "With spin–orbit coupling a gap in r²SCAN is usually too narrow, so it needn't be nearer the real one than the gap without."], "caution": "Some of these results are doubtful; see the notes after them.", "values": {"host_band_gap_eV": 2.88, "stable_charges": [0, -1], "further_charges_may_be_stable": true, "transition_levels": [{"charges": "0/-1", "above_valence_band_eV": 0.68, "below_conduction_band_eV": 2.19, "kind": "hole localised at the defect"}], "formation_energy_with_fermi_level_at_valence_band_top_eV": {"+1": 2.59, "0": 1.62, "-1": 2.3}, "formation_energy_with_fermi_level_in_mid_gap_eV": 0.86, "growth_for_these_energies": {"favours_the_defect": "most", "chemical_potentials_from_elements_at_0_K_eV": {"Si": -6.32, "Sb": -1.94}, "in_equilibrium_with": ["the phases into which the crystal would decompose, in its place", "elemental Cu", "solid Bi₂CuO₄ from the Materials Project", "solid BiSbO₄ from the Materials Project", "solid CuO from the Materials Project", "solid Bi₄Si₃O₁₂ from the Materials Project"]}, "unpaired_electrons": {"0": 1, "-1": 0}, "capture_of_a_carrier": {"charge_before": 0, "captures": "electron", "zero_phonon_line_eV": 2.19, "relaxation_energy_eV": 0.53, "mean_phonon_energy_meV": 40, "huang_rhys_factor": null, "classical_barrier_to_nonradiative_capture_eV": 1.31, "emission_peak_if_radiative_eV": 1.66, "emission_width_at_300_K_eV": 0.43}}, "structure": {"cell": {"a": 5.828, "b": 6.482, "c": 9.003, "beta": 126.53}, "sites": [["Bi", "4e", 0.257, 0.0576, 0.756], ["Cu", "2a", 0, 0, 0], ["Sb", "2d", 0.5, 0, 0.5], ["O", "4e", 0.1549, 0.1194, 0.4582], ["O", "4e", 0.3316, 0.7179, 0.4405], ["O", "4e", 0.362, 0.0478, 0.2347]], "relaxed_in": "r²SCAN", "starting_structure": "a calculated one from the Alexandria database"}, "ground_state": {"method": "r²SCAN", "program": "our DFT code", "energy_above_hull_meV_per_atom": 99, "magnetic_order": "none"}, "notes_on_the_results": {"notes": ["Aligned by the mean electrostatic potential, HSE06's valence-band top lies 0.93 eV below r²SCAN's, and its conduction-band bottom 0.17 eV above r²SCAN's, whose gap is 1.78 eV with the supercell's settings. These values leave out spin–orbit coupling, which narrows the ground state's gap by 0.37 eV. Unless it is said below, a deep level stays put while those edges move, so its depth changes by that edge's shift.", "The formation energies and levels are from single points in our DFT code with r²SCAN, at the same k-point, on the structures that VASP relaxed: the perfect cell's and the defect's at charges of +1 and −1, and also as the trapped hole distorts it. The elements' energies are our DFT code's too, as the chemical potentials are. The structures, the spins, the orbitals that decide which states count and the relaxation that follows a capture are VASP's. So are r²SCAN's own gap and band edges above, and the energy by which the perfect crystal traps a carrier, which therefore compares only roughly with the energies here.", "At the level (0/−1) the hole is localised on a single Cu (one with 2 O neighbours). Its energy is taken from the orbital that it empties, in the distorted cell with that orbital filled, since r²SCAN would spread it out, and moves with the valence-band top from r²SCAN to HSE06. It isn't known whether the defect can turn positive, since no starting structure put a second hole into the first one's distortion.", "At a charge of −1, it has 6 O at 1.76 to 1.88 Å, where Sb had 6 O at 1.97 to 2.04 Å. At a charge of 0 the defect has the localised hole. 81% of its orbital is on one Cu. The Cu's 2 bonds to O, of 1.93 Å, lengthen by between 0.03 and 0.06 Å. The angle between those two bonds closes from 175° to 155°.", "These energies put the crystal 99 meV per atom above its competing phases of other formulas, so it is taken as level with them, which narrows the chemical potentials' range or fixes them.", "At a charge of 0 the defect can capture an electron from the conduction-band bottom, which frees 2.19 eV. The atoms then move, by 6.0 amu^½ Å in mass-weighted distance, and give 0.53 eV to phonons, so the emission peaks at 1.66 eV. Of that relaxation, 0.25 eV is the correction for the cell's size, mostly for the ions' polarisation beyond it. The motion and its forces are only those within the cell. By the forces that set off that motion, the phonons' mean energy is 40 meV, and so the Huang–Rhys factor is 13. That makes the band 0.35 eV wide at half its height in the cold, and 0.43 eV at 300 K. The two states' parabolas cross 1.3 eV up, which is the classical barrier to capture without light. Any error in HSE06's gap passes into these energies. Stiff modes rule the phonons' mean energy, and far softer ones the atoms' motion, so that Huang–Rhys factor can't be trusted. The electron is taken from its band's edge, though by this method it first traps itself in this crystal, by 0.39 eV, which would lower the zero-phonon line by as much. In our tests in GaN, this method's emission peaks were 0.15 to 0.9 eV too low.", "By this method a hole also traps itself in the perfect crystal, by 0.51 eV, so no more than the rest of its depth binds it to the defect.", "O₂ is taken as no richer than at 1000 K and 1 bar, and all else is at 0 K. With the Fermi level less than 0.57 eV below the conduction-band bottom its energy is below zero, so it would form until it had pushed the Fermi level back. No growth is in equilibrium with so unstable a crystal. Its own atoms' chemical potentials are on average 0.10 eV higher than those that are used, and one element's may be many times that, which would shift the formation energies, but not the levels."]}, "run_times": {"this_property": ["Our DFT code, r²SCAN single point (20 atoms, 36 k-points): 15 s on 4 vCPUs (AMD EPYC).", "Our DFT code, HSE06 single point with band energies (20 atoms, 36 k-points, bands at 4 k-points): 81 s on 16 vCPUs (AMD EPYC).", "Our DFT code, r²SCAN single point with band energies (20 atoms, 80 k-points, bands at 4 k-points): 35 s on 4 vCPUs (Intel Xeon).", "Our DFT code, r²SCAN DFPT Γ-point phonons, permittivity and Born charges with their ground state (20 atoms, 54 k-points, further k-points of its own for the field's response): 2.1 min on 16 vCPUs (Intel Xeon).", "Our DFT code, r²SCAN DFPT Γ-point phonons with their ground state (20 atoms, 224 k-points): 2.3 min on 16 vCPUs (AMD EPYC).", "pydefect, finite-size charge corrections, 17 runs: 2 to 5 s each on 4 vCPUs, summing to 48 s.", "Our DFT code, r²SCAN single point, 4 runs (80 atoms, 1 k-point): from 26 s to 39 s (charged cell) on 4 vCPUs (Intel Xeon), summing to 2.4 min.", "Our DFT code, r²SCAN single point with band energies (20 atoms, 80 k-points, bands at 14 k-points): 51 s on 4 vCPUs (Intel Xeon).", "Its runs, timed or not, include those on the perfect crystal, and any on an element, but not those behind its hull of competing phases."]}}